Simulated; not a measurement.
{"formula": "RbPuF6", "space_group": "R-3", "property": "relaxed structure and formation energy", "method": {"name": "r²SCAN", "program": "dft", "known_error": "On compounds of Pa to Cm in our tests, with or without rVV10, it missed over 50 measured formation enthalpies by 0.07 to 0.08 eV per atom and 147 volumes by 2.2% on average."}, "notes": ["A learned potential took the relaxation's first steps, and DFT finished it. No distortion of lower symmetry was looked for, except any that an order of spins or orbitals brings, so the crystal may be unstable against one.", "The values with spin–orbit coupling rest on a further run, with no atom moved and the spins started along c. All the others leave it out. With Pa to Cm we haven't tested the coupling's effect on the formation energy against measurement, and it can differ much between functionals and between programs.", "The hull is built from a list of measured and predicted phases of these elements, in the same method. Most of those were relaxed by a learned potential and then loosely by DFT, which in a few left the potential's cell as it was.", "In our tests the cohesive energies of Th to Cm missed by up to 1 eV per atom.", "The density takes Pu's mass number as 244.", "The formation energy is relative to bcc Rb, distorted δ-Pu (not its usual form, antiferromagnetic in r²SCAN, unlike the real metal) and F₂ molecules.", "Our list of phases has no other structure of this formula, so none was compared.", "A partly filled 5f shell has several states in r²SCAN, and a calculation can end in one that is up to 0.1 eV per atom above the lowest, with another gap and another ranking of the magnetic orders.", "The moments on plutonium are the spins alone, without the orbital moment, which opposes the spin and is usually as large or larger. The real moments on plutonium, and their order, may be quite different, or they may vanish.", "Plutonium has no stable isotope, so this crystal is radioactive.", "r²SCAN can choose the wrong magnetic order, or give one to a crystal that really has none."], "caution": "Some of these results are doubtful; see the notes after them.", "values": {"formation_energy_eV_per_atom": -3.407, "energy_above_hull_meV_per_atom": 0, "cohesive_energy_eV_per_atom": 4.56, "band_gap_eV": 1.62, "gap_is_direct": true, "least_direct_gap_eV": 1.62, "density_g_per_cm3": 5.41, "volume_Å3_per_atom": 17.02, "magnetic_order": "ferromagnetic", "kind_of_order_is_decided_in_this_method": false, "net_moment_μB_per_formula_unit": 3.0, "formation_energy_with_spin_orbit_eV_per_atom": -3.455, "band_gap_with_spin_orbit_eV": 1.56, "dimensions_of_bonding": 3, "is_polar": false, "nearest_neighbours_Å": {"Pu–F": 2.06, "Rb–F": 2.95}, "neighbours": {"Rb": "12 F (6 at 2.95 and 6 at 3.16 Å) [RbF₁₂ cuboctahedron]", "Pu": "6 F at 2.06 Å [PuF₆ octahedron, angles 87 to 93°]", "F": "1 Pu at 2.06 Å and 2 Rb at 2.95 and 3.16 Å"}, "shortest_distances_of_other_pairs_Å": {"Rb–Pu": 3.95}, "lowest_mixture_of_other_formulas": [{"formula": "Rb2PuF7", "space_group": "C2/c", "share_of_atoms": 0.568, "formation_energy_eV_per_atom": -3.342, "structure_is_from": "Alexandria"}, {"formula": "PuF6", "space_group": "Pnma", "share_of_atoms": 0.239, "formation_energy_eV_per_atom": -2.986, "structure_is_from": "Alexandria"}, {"formula": "RbPu3F13", "space_group": "Pmc2_1", "share_of_atoms": 0.193, "formation_energy_eV_per_atom": -3.848, "structure_is_by_analogy": true}], "energy_above_that_mixture_meV_per_atom": -52}, "structure": {"cell": {"a": 7.728, "c": 7.899}, "sites": [["Rb", "3a", 0, 0, 0], ["Pu", "3b", 0, 0, 0.5], ["F", "18f", 0.0513, 0.233, 0.6587]], "relaxed_in": "r²SCAN", "before_relaxation": {"source": "a calculated one from the Alexandria database", "space_group": "R-3", "cell": {"a": 7.941, "c": 8.132}, "sites": [["Rb", "3a", 0, 0, 0], ["Pu", "3b", 0, 0, 0.5], ["F", "18f", 0.0622, 0.2323, 0.6534]]}}, "notes_on_the_results": {"notes": ["The lowest orders that were compared lie within 1 meV per magnetic atom of each other, so in this method the crystal would order only below about 10 K, if at all, unless other pairs of spins couple more strongly.", "The relaxed crystal is itself among the listed phases, one from Alexandria.", "The magnetic order is undecided, since the lowest states are too close to rank with confidence.", "The band gap is direct, at the zone-boundary point k = (0.5, 0, 0.5). Both edges of the gap belong to the majority spin. The conduction bands are as low at the zone-boundary point k = (0, 1, 0.5), to within 0.01 eV. r²SCAN puts the filled 5f levels of plutonium too high and the empty ones too low, so the real gap may be much wider than r²SCAN's, as it was by 1.5 to 2 eV in our tests of three dioxides. Here k is in the reciprocal axes of the conventional cell."]}, "run_times": {"relaxation_and_ground_state": ["The learned potential PET-OMat, first guess at the structure, which DFT may not use (8 atoms): 10 s on 4 vCPUs (AMD EPYC).", "r²SCAN single point, 9 runs: from 4 s (8 atoms, 81 k-points, light settings) to 94 s (8 atoms, 324 k-points, spin-polarised) on 4 vCPUs, summing to 6.7 min.", "r²SCAN single point, 9 runs (spin-polarised): from 15 s (8 atoms, 81 k-points) to 57 s (32 atoms, 25 k-points, light settings) on 16 vCPUs, summing to 5.3 min.", "r²SCAN relaxation (8 atoms, 81 k-points, spin-polarised, 9 steps): 49 s on 16 vCPUs (Intel Xeon).", "r²SCAN single point with band energies (8 atoms, 324 k-points, bands at 80 k-points, spin-polarised): 29 s on 16 vCPUs (AMD EPYC).", "r²SCAN single point with band energies, 2 runs (8 atoms, spin-polarised): 31 s (54 k-points, bands at 13 k-points) and 1.8 min (324 k-points, bands at 17 k-points) on 4 vCPUs (AMD EPYC).", "r²SCAN+SOC single point with band energies (8 atoms, 54 k-points, bands at 13 k-points): 98 s on 4 vCPUs (Intel Xeon).", "Together these used 2.5 vCPU-hours."]}}